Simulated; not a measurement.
{"reaction": "[MoO₃(OH)]⁻ + H₂O₂ ⇌ [MoO₂(O₂)(OH)]⁻ + H₂O", "what": "Exchange of hydroxide, oxide or water for H₂O₂, to give Mo(VI) with 1 × peroxide, at a net charge of −1", "ligand": {"name": "peroxide", "as_a_neutral_molecule": "H₂O₂", "SMILES_without_its_movable_protons,_and_with_its_donors_numbered": "[O-:1][O-:2]"}, "about": "An equilibrium in water at 25 °C and infinite dilution, of the sort that decides what wet etches, cleans and polishes dissolve and keep in solution. A complex here has one central atom, and is given in its lowest form found, with whatever number of bound waters that has. Ions and ligands are crossed to fill series, so many of these species would really precipitate, polymerise or react further, or form too slowly to be seen, and none of that is considered.", "series": ["Exchange of hydroxide, oxide or water for H₂O₂, to give M(VI) with 1 × peroxide, at a net charge of −1", "Exchange of hydroxide, oxide or water for L, with a charge of 0, to give Mo(VI) with 1 × L, at a net charge of −1", "Exchange of hydroxide, oxide or water for H₂O₂, to give Mo(VI) with n × peroxide, at a net charge of −1", "Exchange of hydroxide, oxide or water for H₂O₂, to give Mo(VI) with 1 × peroxide, at a net charge of q"], "method": {"solvent": "There are two models of the water, both inside a continuum. The fuller one gives each solute 12 explicit outer waters, beyond any that are bound to its centre. The other has no outer waters. The continuum has no hydrogen bonds, and hydrates small or highly charged ions too weakly, so without outer waters a reaction that neutralises charge is often too favourable by many powers of ten.", "structures": "The learned potential OrbMol-v2, with a cheap continuum and corrections from DFT, searched the number of bound waters, the donors, the protons' places, the shape and the conformation. The lowest forms were then relaxed in B3LYP-D4 by PySCF, in C-PCM water with SMD's radii, with def2-SVP on H to F, def2-TZVP on heavier atoms (less the main groups' f functions), and diffuse functions on N, chalcogens and halogens. They were ranked by their free energy in ωB97M-V, the main method, less 8 kJ/mol for each bound water, which is our estimate of its gain from outer waters. The lowest was given outer waters, as were any close second and any likely form with one or two more bound waters, which may last only among outer ones. The lowest of those was then taken, by that method and the potential's vibrations, or by DFT's own where those were in doubt. It's used in every method. The model with no outer waters uses the form from which that cluster was begun, which needn't be its own lowest. Except under its clusters, a species is described below as it is with no outer waters.", "outer_waters": "The learned potential searched about 250 arrangements of the outer waters on that form, and B3LYP-D4 relaxed the whole of the likeliest cluster in which the solute keeps its protons and ligands. Its vibrations are from one-sided differences of DFT's forces, less the potential's estimate of their anharmonic error. A solute X has the chemical potential of X(H₂O)₁₂, less that of (H₂O)₁₂ at a twelfth of the liquid's concentration. One minimum so stands for the liquid's many arrangements. Bound waters may come off as it relaxes, which leaves more than 12 outer ones, and those further ones are subtracted at water's own chemical potential. The solute's conformation isn't searched again among the waters, so it may keep an inner hydrogen bond that they would really open. A free ligand, or an ion with only water's ligands, usually has the mean of two or three independent searches. Any CCSD(T) value with outer waters is ωB97M-V's, plus what CCSD(T) changes in the reaction without them, in which each proton is for this counted as H₃O⁺ less H₂O. There is none if a species has another form among the waters.", "free_energies": "All methods share the terms for nuclear motion: a rigid rotor with B3LYP-D4's unscaled harmonic vibrations, from differences of its forces, with Grimme's free-rotor entropy for modes under about 100 cm⁻¹. Small imaginary wavenumbers, which waters' nearly free turns often give, count as real. The terms include the spin's multiplicity and the symmetry number, which for a complex and its clusters is that of its donors on the nearest ideal polyhedron, halved if it's chiral and its ligand isn't. A linear complex has the whole molecule's, if that is larger. Other forms, conformers and orbital degeneracy aren't counted. Solutes are at 1 mol/L, and water is the pure liquid.", "stand_ins": "So it searched again, with a closed-shell element standing in for the centre, for the forms and outer waters of [MoO₃(OH)]⁻, and for the forms and outer waters of [MoO₂(O₂)(OH)]⁻. DFT relaxed both results with the real element, and the second was taken if it was clearly lower or a new form.", "energies": "Final energies are single points by PySCF, in the def2-TZVPD basis with density fitting, in SMD's continuum of water at 25 °C, with SMD18's radii for Br and I and at least 2 Å for each metal. Elements past Kr have def2's scalar-relativistic core potentials, and there is no other relativity, no spin–orbit coupling and no counterpoise correction. The second continuum is C-PCM, with 1.2 times the van der Waals radii (1.32 Å for H, and at least 2.4 Å for metals) and no surface tensions. The values in a vacuum are on the same structures. There most ions with two or more negative charges don't bind their last electrons, which only the basis holds in. CCSD(T) is a composite estimate of its basis limit in a vacuum, with ωB97M-V's solvation energy added: Hartree–Fock in quadruple zeta, MP2's correlation extrapolated from triple and quadruple zeta (both by PySCF), and Psi4's DLPNO-CCSD(T) less its local MP2 in triple zeta, with its normal cut-offs, but for a tight one on pairs and looser ones on triples. The bases are jun-cc-pV(n+d)Z for H, B to F and Al to Cl, cc-pwCVnZ for the d block, and aug-cc-pwCVnZ less its highest diffuse shell for the heavier p block, with core potentials from Cu on. The d block's outer cores and the heavier p block's d shells are correlated, and other cores are frozen. On 14 small reactions of ours, the local approximation was 0.014 eV (0.6% of their mean size) from canonical CCSD(T) on average, and at most 0.04 eV (3%), and bound every complex a little too weakly. The local approximation can err more for a metal's oxo ions than for other species. On seven such reactions it was within 0.04 eV of canonical CCSD(T) for four, and off by 1.0, 2.2 and 2.3 powers of ten for the rest, the last being for HMnO₄'s pKa with no outer waters, which it puts at −2.0 against the canonical −4.3 (about 50% off).", "water": "With outer waters, a water molecule's chemical potential is the step from (H₂O)₁₂ to (H₂O)₁₃, by the means of about 16 searches of each. Without them, it's that of one molecule in the continuum, at 55.34 mol/L.", "properties": "Charges, spins and Wiberg's bond orders are of ωB97M-V's orbitals in SMD, in intrinsic atomic orbitals that are built on the free atoms' Hartree–Fock orbitals. The frontier levels are that calculation's too, where the lowest empty one is often a diffuse state, and the dipole is about the centre of mass.", "tests": "Of 464 species that were searched again with twice the starts, 13 came out over 14 kJ/mol lower with outer waters, which is 2.5 powers of ten in a constant, and 13 as much higher. The largest fall was 25 kJ/mol. Of 925 searches of outer waters on ions that had several, 1 ended over 25 kJ/mol above their middle one, or the lower of two. Such a stray is left out, but wouldn't be noticed in a complex with a ligand, which nearly always has only one. In 189 reactions with no outer waters, ωB97M-V/def2-QZVPPD was 2.9 kJ/mol from the main method on average (4.2% of their free energies' mean size). In 189 reactions with no outer waters, ωB97M-V by Psi4 was 0.9 kJ/mol from the main method on average (1.3% of their free energies' mean size).", "runs": "The runs below include those on rival forms, whose warnings needn't apply to the forms that are used."}, "results": [{"model": "with 12 outer waters", "equation": "[MoO₃(OH)]⁻ + H₂O₂ ⇌ [MoO₂(O₂)(OH)]⁻ + H₂O", "known_error": "We found too few measured constants of this sort to check it. As a rough guide, this is the check of our binding constants. Against 553 binding constants that were measured, or follow from measured constants, ωB97M-V's values with 12 outer waters were 2.5 powers of ten off on average (50% of their mean size), with a mean error of +1.8.", "scatter": "Independent searches of one solute's outer waters scatter by about 6 kJ/mol, which here is a standard deviation of about 1.3 in the value.", "log₁₀ K of exchange": {"ωB97M-V": 3.0, "PBE0-D3(BJ)": 2.7, "r²SCAN-D4": 2.9, "CCSD(T)": 3.7}, "agreement": "The 4 methods agree in sign, and span 1.0, or 33% of ωB97M-V's value. They share the structures and the model of the water, whose errors aren't in that spread."}, {"model": "with no outer waters", "equation": "[MoO₃(OH)]⁻ + H₂O₂ ⇌ [MoO₂(O₂)(OH)]⁻ + H₂O", "known_error": "We found too few measured constants of this sort to check it. As a rough guide, this is the check of our binding constants. Against 553 binding constants that were measured, or follow from measured constants, ωB97M-V's values with no outer waters were 9.3 powers of ten off on average (185% of their mean size), with a mean error of +9.3.", "log₁₀ K of exchange": {"ωB97M-V": 3.9, "PBE0-D3(BJ)": 3.9, "r²SCAN-D4": 5.6, "LC-ωPBE-D3(BJ)": 3.7, "CCSD(T)": 4.6}, "agreement": "The 5 methods agree in sign, and span 1.9, or 49% of ωB97M-V's value. They share the structures and the model of the water, whose errors aren't in that spread.", "in_another_continuum": {"ωB97M-V in C-PCM": 5.3}}], "free_energy's_parts_kJ_per_mol": {"ωB97M-V energy in a vacuum": -60.4, "ωB97M-V SMD solvation": 31.3, "B3LYP-D4 nuclear motion, with spin and symmetry": 6.7, "total with no outer waters": -22.4, "ωB97M-V change to the model with outer waters": 5.3, "total with 12 outer waters": -17.1}, "species": [{"species": "[MoO₃(OH)]⁻", "spin": "singlet", "coordination_number": 4, "shape": "tetrahedral", "bonds_to_the_centre": [{"donor": "O", "B3LYP-D4_lengths_Å": [1.736, 1.738, 1.738], "ωB97M-V_bond_orders": [1.5, 1.48, 1.48]}, {"donor": "OH", "B3LYP-D4_lengths_Å": [1.916], "ωB97M-V_bond_orders": [0.71]}], "ωB97M-V_charges_e": {"Mo": 1.88, "O, on average": -0.81, "OH": -0.45}, "most_positive_proton": {"on": "O", "ωB97M-V_charge_e": 0.415, "B3LYP-D4_bond_length_Å": 0.972}, "ωB97M-V_levels_eV": {"highest filled": -10.364, "lowest empty": 0.836}, "ωB97M-V_dipole_D": 4.85, "ωB97M-V_SMD_solvation_energy_kJ_per_mol": -283.3, "CCSD_T1_diagnostic": 0.0261, "B3LYP-D4_zero_point_energy_kJ_per_mol": 55.8, "symmetry_number": 3, "searched": {"relaxations by the learned potential": 528, "constitutions ranked by DFT": 25, "forms that DFT began to relax": 13}, "its_clusters_with_outer_waters": [{"hydrogen_bonds_given_to_the_outer_waters": 1, "hydrogen_bonds_taken_from_them": 7, "ωB97M-V_charge_on_them_e": -0.24, "B3LYP-D4_bonds_to_the_centre_Å": {"O": [1.742, 1.743, 1.754], "OH": [1.863]}, "ωB97M-V_chemical_potential_less_that_with_no_outer_waters_kJ_per_mol": 3.2}, {"hydrogen_bonds_given_to_the_outer_waters": 1, "hydrogen_bonds_taken_from_them": 6, "ωB97M-V_charge_on_them_e": -0.2, "B3LYP-D4_bonds_to_the_centre_Å": {"O": [1.74, 1.747, 1.747], "OH": [1.873]}, "ωB97M-V_chemical_potential_less_that_with_no_outer_waters_kJ_per_mol": 5.3}, {"hydrogen_bonds_given_to_the_outer_waters": 1, "hydrogen_bonds_taken_from_them": 6, "ωB97M-V_charge_on_them_e": -0.19, "B3LYP-D4_bonds_to_the_centre_Å": {"O": [1.739, 1.747, 1.748], "OH": [1.872]}, "ωB97M-V_chemical_potential_less_that_with_no_outer_waters_kJ_per_mol": 5.3}]}, {"species": "H₂O₂", "spin": "singlet", "the_ligands'_movable_protons_are_on": {"O": 2}, "most_positive_proton": {"on": "O", "ωB97M-V_charge_e": 0.427, "B3LYP-D4_bond_length_Å": 0.975}, "ωB97M-V_most_negative_donor's_charge_e": -0.43, "ωB97M-V_levels_eV": {"highest filled": -11.226, "lowest empty": 1.436}, "ωB97M-V_dipole_D": 2.77, "ωB97M-V_SMD_solvation_energy_kJ_per_mol": -37.8, "CCSD_T1_diagnostic": 0.012, "B3LYP-D4_zero_point_energy_kJ_per_mol": 68.7, "symmetry_number": 2, "searched": {"relaxations by the learned potential": 88, "constitutions ranked by DFT": 1, "forms that DFT began to relax": 1}, "its_clusters_with_outer_waters": [{"hydrogen_bonds_given_to_the_outer_waters": 2, "hydrogen_bonds_taken_from_them": 3, "ωB97M-V_charge_on_them_e": 0.06, "ωB97M-V_chemical_potential_less_that_with_no_outer_waters_kJ_per_mol": 17.4}, {"hydrogen_bonds_given_to_the_outer_waters": 2, "hydrogen_bonds_taken_from_them": 3, "ωB97M-V_charge_on_them_e": 0.05, "ωB97M-V_chemical_potential_less_that_with_no_outer_waters_kJ_per_mol": 14.0}, {"hydrogen_bonds_given_to_the_outer_waters": 2, "hydrogen_bonds_taken_from_them": 3, "ωB97M-V_charge_on_them_e": 0.04, "ωB97M-V_chemical_potential_less_that_with_no_outer_waters_kJ_per_mol": 11.1}]}, {"species": "[MoO₂(O₂)(OH)]⁻", "spin": "singlet", "coordination_number": 5, "shape": "irregular, and nearest to trigonal bipyramidal", "bonds_to_the_centre": [{"donor": "O of O₂", "B3LYP-D4_lengths_Å": [1.931, 1.986], "ωB97M-V_bond_orders": [0.71, 0.58]}, {"donor": "O", "B3LYP-D4_lengths_Å": [1.722, 1.722], "ωB97M-V_bond_orders": [1.59, 1.58]}, {"donor": "OH", "B3LYP-D4_lengths_Å": [1.924], "ωB97M-V_bond_orders": [0.73]}], "ωB97M-V_charges_e": {"Mo": 1.88, "O₂": -0.99, "O, on average": -0.73, "OH": -0.44}, "most_positive_proton": {"on": "O", "ωB97M-V_charge_e": 0.412, "B3LYP-D4_bond_length_Å": 0.971}, "ωB97M-V_levels_eV": {"highest filled": -9.569, "lowest empty": 0.735}, "ωB97M-V_dipole_D": 2.88, "ωB97M-V_SMD_solvation_energy_kJ_per_mol": -259.0, "CCSD_T1_diagnostic": 0.0252, "B3LYP-D4_zero_point_energy_kJ_per_mol": 62.9, "symmetry_number": 1, "searched": {"relaxations by the learned potential": 792, "constitutions ranked by DFT": 81, "forms that DFT began to relax": 14}, "B3LYP-D4_harmonic_wavenumbers_cm⁻¹": "72 138 225 247 256 266 307 516 592 600 759 890 908 954 3786", "B3LYP-D4_atoms_Å": "Mo 0.000 0.000 0.000; O 0.547 1.757 -0.586; O -0.725 1.844 0.141; O -0.105 -0.922 -1.451; O -1.551 -0.560 0.990; O 1.305 -0.548 0.980; H -2.208 0.106 1.249", "its_clusters_with_outer_waters": [{"hydrogen_bonds_given_to_the_outer_waters": 1, "hydrogen_bonds_taken_from_them": 6, "ωB97M-V_charge_on_them_e": -0.22, "B3LYP-D4_bonds_to_the_centre_Å": {"O of O₂": [1.933, 2.006], "O": [1.708, 1.73], "OH": [1.917]}, "ωB97M-V_chemical_potential_less_that_with_no_outer_waters_kJ_per_mol": 15.0}], "the_first_cluster's_B3LYP-D4_atoms_Å": "Mo 0.000 0.000 0.000; O 1.194 1.430 0.515; O -0.136 1.983 0.271; O 0.694 -0.684 -1.403; O -1.859 0.041 -0.466; O 0.076 -1.116 1.320; H -2.472 0.745 -0.104; O -4.067 -1.399 2.579; H -3.883 -1.686 1.652; H -4.752 -0.718 2.496; O -1.702 -3.985 -1.286; H -1.598 -3.560 -2.170; H -2.340 -3.404 -0.815; O -0.590 3.226 -2.161; H -0.188 4.108 -2.148; H -0.327 2.815 -1.305; O -3.526 1.859 0.545; H -3.006 2.099 1.360; H -4.354 1.464 0.856; O -1.480 -2.737 -3.761; H -1.762 -1.795 -3.625; H -2.135 -3.111 -4.369; O -1.675 -0.292 3.436; H -1.030 -0.633 2.784; H -2.537 -0.683 3.154; O -3.401 -2.145 -0.003; H -4.179 -2.055 -0.576; H -2.833 -1.364 -0.219; O 0.477 -3.837 0.427; H 0.401 -2.932 0.786; H -0.267 -3.897 -0.219; O -4.247 1.504 -3.757; H -5.097 1.149 -3.455; H -3.981 2.164 -3.063; O -2.080 -0.144 -3.245; H -2.013 -0.048 -2.270; H -2.892 0.359 -3.487; O -1.770 2.317 2.536; H -1.739 1.408 2.929; H -1.071 2.295 1.848; O -3.356 3.263 -1.873; H -2.379 3.292 -2.007; H -3.466 2.831 -0.999"}], "run_times": ["a search by a learned potential (OrbMol-v2, with a cheap continuum), with single points by B3LYP-D4 in C-PCM water in PySCF, 4 runs (3 to 16 atoms): 18 to 141 s each on 8 vCPUs (AMD EPYC, Intel Xeon).", "relaxation of the likeliest forms by B3LYP-D4 in C-PCM water, in PySCF, 10 runs (3 to 10 atoms): 17 to 204 s each on 4 vCPUs (AMD EPYC, Intel Xeon).", "a search by a learned potential (OrbMol-v2, with a cheap continuum), with single points and forces by B3LYP-D4 in C-PCM water in PySCF, 3 runs (15 to 16 atoms): 166 to 322 s each on 8 vCPUs (AMD EPYC, Intel Xeon).", "a search by a learned potential (OrbMol-v2, with a cheap continuum and a closed-shell stand-in for the centre), with single points by B3LYP-D4 in C-PCM water in PySCF, 2 runs (15 to 16 atoms): 79 to 146 s each on 8 vCPUs (AMD EPYC).", "a search by a learned potential (OrbMol-v2, with a cheap continuum and a closed-shell stand-in for the centre), with single points and forces by B3LYP-D4 in C-PCM water in PySCF, 3 runs (15 to 16 atoms): 181 to 387 s each on 8 vCPUs (AMD EPYC, Intel Xeon).", "vibrations by B3LYP-D4 in C-PCM water, in PySCF, 4 runs (3 to 7 atoms): 5 to 137 s each on 4 vCPUs (AMD EPYC, Intel Xeon).", "def2-TZVPD single points in PySCF, in four functionals in SMD water, and in ωB97M-V also in C-PCM and a vacuum, 6 runs (3 to 10 atoms): 11 to 215 s each on 4 vCPUs (AMD EPYC, Intel Xeon).", "a search for forms with more bound waters by a learned potential (OrbMol-v2, with a cheap continuum), with single points by B3LYP-D4 in C-PCM water in PySCF, 2 runs (12 to 13 atoms): 43 to 49 s each on 8 vCPUs (AMD EPYC, Intel Xeon).", "a search of outer waters by a learned potential (OrbMol-v2, with a cheap continuum), 7 runs (40 to 43 atoms): 395 to 882 s each on 32 vCPUs (AMD EPYC, Intel Xeon).", "relaxation with outer waters by B3LYP-D4 in C-PCM water, in PySCF, 11 runs (40 to 43 atoms): 251 to 955 s each on 16 vCPUs (AMD EPYC, Intel Xeon).", "a search of outer waters by a learned potential (OrbMol-v2, with a cheap continuum), with a closed-shell stand-in for the centre, 4 runs (42 to 43 atoms): 408 to 1,147 s each on 32 vCPUs (AMD EPYC, Intel Xeon).", "vibrations with outer waters by B3LYP-D4 in C-PCM water, in PySCF, 7 runs (40 to 43 atoms): 796 to 1,842 s each on 32 vCPUs (AMD EPYC, Intel Xeon).", "def2-TZVPD single points in PySCF, in three functionals in SMD water, 4 runs (42 to 43 atoms): 581 to 791 s each on 16 vCPUs (AMD EPYC).", "def2-TZVPD single points in PySCF, in three functionals in SMD water, 3 runs (40 atoms): 822 to 1,223 s each on 8 vCPUs (AMD EPYC)."]}